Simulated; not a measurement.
{"material": "amorphous B₇₈H₁₂Si₁₀ at 2.146 g/cm³", "nominal_atomic_percent": {"B": 78.0, "H": 12.0, "Si": 10.0}, "how_its_cells_were_made": "Learned potentials (NEPs) cooled 6 melts of about 109 atoms (starting temperature 2100 to 2300 K) at 4.7 to 21 K/ps, at the stated density. Of several coolings of each, the amorphous one of lowest energy was annealed by the learned potential PET-MAD. The amorphous ones were 6 from NEP89. VASP, in r²SCAN+rVV10 without spin, then relaxed each glass's atoms at 0 K. Springs hindered gas molecules from forming while it was hot. The density is an input. So fast a quench leaves far more dangling bonds than a real film has, and the composition may really crystallise or unmix.", "cell": "Number 2 of 6. One cell's values scatter about the glass's.", "atoms_in_the_cell": {"B": 85, "H": 13, "Si": 11}, "structure": {"method": "A learned potential's quench, last relaxed in r²SCAN+rVV10 by our DFT code.", "cubic_cell_side_angstrom": 9.865, "positions_angstrom": {"B": [[4.34, 3.4, 5.44], [6.83, 3.1, 7.19], [1.2, 6.52, 3.26], [3.25, 6.59, 0.35], [2.05, 9.73, 8.61], [1.04, 7.12, 7.54], [4.72, 4.89, 4.28], [7.85, 2.79, 1.93], [6.36, 7.37, 3.73], [6.66, 5.74, 7.78], [5.3, 3.28, 4.04], [2.99, 7.91, 1.39], [0.45, 0.09, 9.32], [0.73, 0.96, 1.01], [2.92, 4.08, 1.91], [2.01, 9.74, 6.84], [9.01, 8.82, 9.11], [1.89, 4.76, 3.13], [1.24, 4.16, 1.43], [4.18, 4.47, 6.87], [8.2, 9.26, 2.52], [1.48, 7.26, 0.58], [7.8, 4.65, 7.08], [6.16, 8.41, 0.42], [6.79, 0.06, 1.17], [5.88, 6.12, 4.78], [7.39, 5.69, 9.8], [0.51, 2.77, 0.66], [5.46, 8.77, 3.44], [5.45, 8.6, 8.72], [6.03, 6.68, 6.35], [3.66, 9.47, 1.11], [7.93, 8.68, 0.59], [4.42, 6.01, 5.79], [1.32, 9.73, 2.35], [9.31, 1.96, 1.71], [7.62, 3.73, 5.73], [9.73, 7.79, 6.44], [0.53, 5.59, 0.7], [7.08, 9.04, 4.02], [2.89, 7.07, 3.09], [2.32, 8.24, 7.79], [8.54, 7.6, 1.85], [6.6, 4.4, 4.41], [2.32, 5.06, 0.34], [2.55, 1.09, 1.23], [6.51, 1.76, 1.9], [9.25, 4.43, 7.97], [7.21, 6.63, 2.47], [8.46, 2.71, 0.36], [7.14, 7.08, 0.85], [3.22, 0.49, 9.6], [1.54, 7.99, 2.29], [3.49, 2.11, 0.03], [0.16, 9.62, 6.37], [7.62, 4.16, 0.75], [0.39, 5.3, 2.4], [9.51, 0.43, 2.29], [0.94, 8.13, 9.09], [5.02, 2.19, 2.77], [9.26, 7.38, 8.08], [6.17, 2.68, 5.54], [9.51, 3.28, 9.11], [4.15, 6.67, 1.91], [9.06, 0.39, 8.07], [3.97, 5.2, 1.1], [5.16, 2.43, 0.99], [3.68, 5.31, 2.9], [5.11, 9.86, 0.03], [5.55, 4.31, 8.05], [5.25, 9.18, 1.78], [6.26, 1.34, 0.17], [5.12, 2.98, 6.99], [8.29, 5.97, 8.35], [0.22, 6.92, 1.79], [0.82, 0.82, 7.7], [8.08, 7.7, 3.52], [3.52, 2.49, 1.74], [1.57, 8.17, 6.23], [8.6, 8.79, 7.32], [5.63, 7.42, 2.04], [6.39, 0.23, 2.79], [9.04, 5.03, 9.64], [4.94, 5.88, 7.47], [7.31, 5.53, 5.63]], "H": [[9.3, 4.79, 3.09], [2.85, 0.47, 6.23], [1.36, 5.96, 7.53], [1.73, 4.16, 4.17], [4.53, 8.98, 4.18], [0.78, 6.64, 4.4], [6.43, 1.57, 5.22], [3.02, 4.38, 7.27], [7.25, 9.5, 5.11], [4.56, 2.04, 7.45], [9.71, 0.31, 5.36], [5.03, 9.75, 8.44], [3.35, 2.73, 5.29]], "Si": [[2.96, 7.29, 5.05], [7.65, 4.69, 2.75], [7.64, 1.78, 8.52], [0.88, 2.87, 7.49], [9.59, 4.22, 5.75], [2.58, 3.62, 8.85], [8.92, 6.68, 5.06], [6.71, 8.3, 7.24], [5.51, 4.26, 0.17], [3.35, 0.81, 3.02], [3.96, 7.29, 8.51]]}}, "density": {"method": "It's an input.", "g_per_cm3": 2.15}, "pressure": {"method": "The static pressure at that density, in r²SCAN+rVV10 by our DFT code.", "known_error": "It was within 1.5 GPa of VASP's in 19 films. It depends on the quench, and isn't a prediction of a deposited film's stress.", "gpa": 0.9}, "thermal_conductivity": {"method": "Calculated by the harmonic theory of Allen and Feldman, in r²SCAN+rVV10 without spin, by our plane-wave PAW DFT code. That relaxed the cell's atoms again at its volume, to 0.003 eV/Å, and found its force constants by perturbation theory, at 500 eV and the k-point (¼, ¼, ¼). They were interpolated to 4×4×4 wavevectors. The long-ranged forces of the Born charges are left out in this cell, where the filled and empty levels at that k-point, which may be a defect's, lie within 0.5 eV, and the levels there are smeared by 0.05 eV. A mode's diffusivity sums its couplings to the others by the heat flux, and we gave that sum's delta function a Gaussian's standard deviation of 2 meV, which is four spacings of the lower half of the modes. The modes have Bose–Einstein statistics, and the structure is frozen at every temperature. Anharmonicity, the long free paths of sound waves, any electrons' heat and a film's interfaces are left out.", "known_error": "It failed its check, and can read far too low. For 17 films of silicon nitride, silicon and carbon at room temperature, it gave a median 0.7 of the measured value, and 0.4 to 1.0 for eight in ten. It told them apart no better than one constant does. Hydrogenated silicon came out at a third of the measured value, and a bulk diamond-like carbon at under a tenth. Three carbon films read 0.8 to 1.5 at room temperature, and 0.4 to 0.9 at 100 K.", "cautions": ["Some of these results are doubtful; see the notes after them."], "at_300_k_w_per_m_k": 0.911, "along_x_y_and_z_at_300_k_w_per_m_k": [1.01, 0.988, 0.735], "by_temperature_w_per_m_k": {"100 K": 0.343, "150 K": 0.543, "200 K": 0.701, "250 K": 0.821, "300 K": 0.911, "400 K": 1.03, "500 K": 1.1, "600 K": 1.14}, "notes_on_the_results": {"cautions": ["In this cell, halving or doubling the Gaussian changes the value at 100 K by 21%."]}}, "run_times": ["r²SCAN+rVV10 relaxation, perturbation theory and Allen–Feldman sums in our DFT code (109 atoms): 338 s on 16 vCPUs (AMD EPYC)."]}